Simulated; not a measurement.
{"formula": "MgHgS2", "space_group": "P-4m2", "property": "surface energy and band edges", "of": {"face": "(1 1 2)", "termination": "MgHgS2, with MgHgS2 at 2.04 Å beneath it as cut"}, "method": {"name": "r²SCAN on a slab, with HSE06 for the band edges that are marked so", "program": "dft", "known_error": "In our tests on ten faces, ionisation energies were on average 0.4 eV off in HSE06 and 0.8 in r²SCAN, and up to 1.1 and 1.7 too low (MgO), and seven faces' affinities 0.3 and 0.4 eV off on average, and up to 0.9 and 1.2; the surface energy is untested."}, "notes": ["The cut breaks 4.2 Hg–S (2.56 Å) and 4.2 Mg–S (2.45 Å) bonds per nm², for the two new faces together.", "The slab is bare and stoichiometric. A learned potential (PET-OMat) chose its cut and starting positions, from which r²SCAN relaxed it, with its middle held. A reconstruction may have been missed.", "The values leave out spin–orbit coupling.", "The remaining notes are on the crystal's structure and ground state.", "The gap in r²SCAN is typically 20 to 30% too narrow, by our tests."], "structure": {"cell": {"a": 4.121, "c": 5.711}, "sites": [["Mg", "1a", 0, 0, 0], ["Hg", "1c", 0.5, 0.5, 0.5], ["S", "2g", 0, 0.5, 0.233]], "relaxed_in": "r²SCAN", "starting_structure": "a calculated one, made by putting other elements into a structure from the Materials Project or the Crystallography Open Database and relaxing it with the learned potential PET-OMat", "slab": {"atoms": 40, "thickness_A": 20.4, "surface_cell": {"a": 5.83, "b": 8.16, "gamma": 90.0}}}, "values": {"surface_energy_J_per_m2": 0.45, "ionisation_energy_eV": 6.24, "electron_affinity_eV": 4.72, "ionisation_energy_hse06_eV": 6.62, "electron_affinity_hse06_eV": 4.53, "gap_at_face_eV": 1.52, "tensile_surface_stress_averaged_over_directions_N_per_m": 0.1, "outer_atoms_move_out_from_slab_middle_A": {"S": 0.14, "Hg": -0.47, "Mg": -0.47}}, "ground_state": {"method": "r²SCAN", "program": "dft", "energy_above_hull_meV_per_atom": 37, "magnetic_order": "none"}, "run_times": {"this_property": ["The learned potential PET-OMat, first guess at the structure, which DFT may not use (4 atoms): 8 s on 4 vCPUs (AMD EPYC).", "The learned potential PET-OMat, screening and relaxations of candidate slabs, 2 runs (at most 128 atoms): 36 s (1 face) and 2.5 min (12 faces) on 16 vCPUs.", "r²SCAN relaxation in a fixed cell (24 atoms, 9 k-points, cell with vacuum, 4 steps): 8 s on 16 vCPUs (AMD EPYC).", "r²SCAN single point, 2 runs: 8 s (8 atoms, 80 k-points) and 16 s (24 atoms, 16 k-points, cell with vacuum) on 4 vCPUs (Intel Xeon 6975P-C).", "r²SCAN relaxation in a fixed cell, 2 runs (cell with vacuum): 16 s (32 atoms, 9 k-points, 2 steps) and 20 s (40 atoms, 6 k-points, 6 steps) on 16 vCPUs (Intel Xeon).", "r²SCAN relaxation in a fixed cell (28 atoms, 6 k-points, cell with vacuum, 5 steps): 57 s on 4 vCPUs (Intel Xeon 6975P-C).", "r²SCAN single point, 5 runs: from 4 s (4 atoms, 144 k-points) to 42 s (28 atoms, 12 k-points, cell with vacuum) on 4 vCPUs, summing to 1.9 min.", "r²SCAN single point (40 atoms, 12 k-points, cell with vacuum): 30 s on 16 vCPUs (Intel Xeon).", "r²SCAN single point with band energies, 2 runs (cell with vacuum): 19 s (32 atoms, 16 k-points, bands at 17 k-points) and 94 s (40 atoms, 12 k-points, bands at 22 k-points) on 16 vCPUs (Intel Xeon).", "r²SCAN single point with band energies, 2 runs (4 atoms, bands at 1 k-point): 3 s (108 k-points) and 3 s (64 k-points) on 4 vCPUs (Intel Xeon).", "HSE06 single point with band energies (4 atoms, 108 k-points, bands at 1 k-point): 9 s on 16 vCPUs (Intel Xeon).", "HSE06 single point, 2 runs (cell with vacuum): 65 s (24 atoms, 9 k-points) and 71 s (28 atoms, 6 k-points) on 16 vCPUs (Intel Xeon).", "Together these used 2.5 vCPU-hours.", "These runs were for 2 cuts of its faces together."]}}